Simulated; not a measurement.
{"material": "amorphous SiO₂/largely crystalline HfO₂ with an oxide layer of 50% Al and 50% Mg", "family": "dipole layers between amorphous silica and largely crystalline hafnia", "design": {"dopant": "Al", "codopant": "Mg", "share": 50}, "added_cations_1e14_per_cm2": {"Al": 3.63, "Mg": 3.63}, "method": "Learned potentials made this structure. NEP89 quenched the two films, and PET-MAD relaxed them, and then, with every mass set to 25 u, melted the middle of the stack at 5000 K, held it at 3200 K for 4.5 ps, cooled it to 1400 K in 9 ps and then to 100 K, and relaxed it. r²SCAN at 500 eV (PAW, Γ point, dipole correction) then relaxed it for up to 12 steps, towards 0.12 eV/Å. Atoms tagged 0 stayed where the potentials put them, and those tagged 2 moved as one body. The undoped stacks' and crystalline oxides' values were calculated beforehand in the DFT code, with the same PAW files. A threshold shift is the vacuum step of a blank, which is the same stack with a layer of HfO₂, less this stack's.", "check_against_measurements": "This method missed its check: for six elements, differences between mean shifts were 0.32 V off, where 0.25 was allowed and predicting no change gives 0.44. That supports a large change's direction, and not its size. The other quantities are unchecked. Measured with Al alone, in other stacks: +40 mV for each 10¹⁴/cm² (Suarez-Segovia et al., IEEE Electron Device Letters), and +0.12 V for 0.56 nm of its oxide (Zheng et al., IEEE Transactions on Electron Devices, 2022).", "limits": "There is no silicon channel, gate metal or fixed charge, and the layer was put at the interface by hand. The potentials have no explicit long-range electrostatics. PET-MAD's energies favour large dipoles more than r²SCAN's do, so it probably exaggerates differences between layers. The slab's free faces can set its gap. The melt's height is fixed by an assumed volume for each oxide, which the added thickness mostly repeats.", "note": "This is one small glass. Its step scatters from glass to glass by 0.6 to 1.2 V, depending on the layer, so only the mean of many is a prediction. A state's shares are as the DFT code divides it among the atoms, and another division would give other shares.", "zero_of_the_shifts": "The blank only adds HfO₂ to HfO₂, which should shift nothing, yet its vacuum step lies 0.26 ± 0.05 V from that of the stack with no layer, for an unknown cause. So the zero of these shifts is unsure by about that much, and those from the blank were mostly more negative than the measured ones.", "threshold_shift_of_all_cells_V": {"mean": -0.264, "standard_error": 0.083, "cells": 128, "mean_from_the_stack_with_no_layer": 0.0}, "r2SCAN": {"vacuum_step_hafnia_less_silica_eV": -2.111, "slab_gap_eV": 2.689, "highest_filled_state_shares": {"Si": 0.04, "O": 0.94, "Hf": 0.0, "Al": 0.0, "Mg": 0.01}, "lowest_empty_state_shares": {"Si": 0.0, "O": 0.44, "Hf": 0.56, "Al": 0.0, "Mg": 0.0}, "threshold_shift_V": 0.95, "largest_force_left_eV_per_angstrom": 0.07, "dopants": {"Al": {"effective_coordination_number": 4.25, "oxygen_bond_angstrom": 1.802, "share_of_its_oxygens_on_Si": 0.47, "share_of_its_oxygens_on_Hf": 0.53}, "Mg": {"effective_coordination_number": 4.32, "oxygen_bond_angstrom": 2.005, "share_of_its_oxygens_on_Si": 0.5, "share_of_its_oxygens_on_Hf": 0.5}}, "Si_O_Si_bridges": 42, "oxygens_on_one_Si": 12, "O_O_bonds": 0}, "structure_from_the_learned_potentials": {"cell_angstrom": [10.5, 10.5, 29.0], "elements": "Si Si O O Si O Si O Si Si O O O O O O Si O O Si O O Si O O O O O Si O O O O Si O O Si Si O O Si O Si Si O O Si Si O O O O O O Si O O O O O O O Si O O Si O Si Si O O Si O O O O O O Hf O Hf O O O Hf O O O O O O O Hf O O Hf O O O Hf O Hf Hf Hf Hf O Hf O Hf Hf O Hf O O O O O Hf O O Hf Hf O O Hf Hf O O O O O O O O O Hf Hf O O O Hf O Hf Hf Al O O Al Mg O Mg Mg O O O O O Al Al O O Mg", "tags": "010100001110000111011110010011111110011000011100010101100011100111101110222111122111211111221222111121221221211221212112212121111211122211211112111111111111111111", "positions_angstrom": [[4.026, 0.804, 6.371], [8.689, 4.781, 10.629], [7.85, 9.579, 5.525], [7.996, 6.159, 10.03], [6.425, 9.243, 6.283], [7.815, 1.216, 8.739], [9.622, 6.257, 6.2], [5.628, 2.714, 9.018], [4.901, 7.479, 11.434], [2.891, 2.36, 10.956], [0.79, 6.086, 12.38], [0.784, 2.546, 5.68], [5.471, 4.987, 5.731], [0.204, 5.222, 5.5], [9.85, 6.064, 7.819], [5.646, 7.551, 9.954], [7.019, 2.226, 9.718], [1.851, 10.01, 9.804], [6.724, 6.075, 7.792], [6.536, 6.31, 9.386], [10.146, 4.591, 9.926], [3.656, 3.776, 10.56], [1.874, 2.598, 13.754], [9.876, 7.841, 5.853], [8.093, 5.905, 5.691], [4.682, 8.971, 11.876], [2.8, 4.302, 5.619], [1.184, 4.244, 7.693], [10.3, 7.114, 13.255], [6.746, 1.377, 11.046], [1.578, 6.096, 9.59], [2.184, 1.992, 9.54], [8.21, 1.831, 13.25], [4.698, 3.986, 9.305], [5.618, 5.102, 9.955], [3.598, 0.368, 7.904], [8.024, 10.09, 8.648], [1.721, 6.663, 11.117], [5.653, 6.43, 12.393], [4.524, 2.376, 6.215], [1.084, 0.961, 5.983], [5.212, 10.276, 5.899], [9.383, 9.387, 6.095], [8.848, 9.28, 11.582], [8.594, 4.851, 12.203], [5.649, 0.942, 13.329], [1.238, 4.073, 6.081], [2.177, 0.593, 8.693], [4.113, 4.438, 7.872], [8.345, 5.037, 17.197], [6.049, 7.687, 5.884], [3.342, 6.639, 11.43], [2.629, 0.649, 5.502], [8.285, 9.323, 10.058], [7.115, 0.92, 12.532], [6.734, 9.429, 7.885], [9.28, 9.691, 7.7], [1.032, 0.646, 7.571], [7.891, 3.513, 9.997], [1.879, 2.873, 12.147], [1.111, 8.125, 11.108], [10.432, 10.447, 5.402], [4.257, 4.004, 6.314], [7.68, 9.904, 12.51], [0.796, 8.083, 14.156], [1.241, 9.7, 11.265], [10.212, 10.205, 11.565], [0.467, 5.274, 8.713], [5.056, 2.43, 13.895], [9.212, 7.863, 12.308], [3.867, 1.233, 11.481], [6.55, 6.152, 6.198], [5.463, 9.842, 22.786], [7.929, 8.422, 21.444], [2.914, 9.965, 22.9], [2.38, 10.276, 16.475], [9.925, 3.504, 18.533], [0.073, 1.42, 20.765], [2.289, 1.206, 17.892], [10.436, 9.993, 22.943], [9.765, 1.419, 22.59], [2.294, 3.044, 16.826], [0.191, 8.392, 20.923], [5.507, 3.578, 12.884], [9.532, 4.756, 22.457], [8.005, 1.424, 17.189], [2.405, 7.051, 16.083], [9.268, 9.961, 18.546], [4.355, 0.85, 17.743], [0.088, 4.865, 20.761], [3.025, 6.623, 22.827], [7.953, 4.571, 21.273], [6.323, 1.211, 18.292], [0.529, 3.082, 22.736], [8.398, 6.448, 22.918], [6.685, 10.027, 21.217], [5.953, 3.265, 17.961], [2.886, 2.87, 19.309], [5.489, 8.15, 20.602], [2.758, 5.007, 15.852], [5.493, 1.366, 20.981], [6.324, 8.049, 18.471], [4.168, 8.305, 22.338], [1.858, 3.078, 21.211], [4.356, 9.828, 16.282], [2.681, 8.332, 20.924], [1.57, 10.028, 21.293], [9.198, 2.92, 15.437], [4.22, 1.119, 22.59], [0.238, 8.404, 18.74], [1.627, 6.982, 19.142], [9.59, 8.098, 22.495], [0.338, 6.508, 22.799], [7.682, 2.044, 19.624], [2.758, 4.87, 20.983], [9.46, 6.916, 19.163], [5.746, 1.809, 23.598], [4.444, 4.056, 19.029], [1.502, 10.122, 19.204], [8.616, 3.028, 23.299], [6.894, 6.397, 21.4], [8.484, 9.72, 16.64], [8.004, 0.938, 21.869], [3.774, 5.094, 14.316], [4.288, 5.006, 22.492], [8.854, 5.135, 19.175], [6.399, 10.046, 16.723], [4.579, 8.223, 17.596], [3.86, 5.326, 17.708], [3.444, 3.083, 22.661], [0.63, 5.423, 16.534], [0.336, 1.486, 17.415], [7.131, 5.114, 15.033], [5.517, 6.835, 22.774], [2.698, 1.214, 21.069], [1.652, 6.532, 21.229], [7.336, 3.456, 16.17], [5.799, 2.554, 15.331], [5.976, 4.361, 23.278], [5.316, 4.83, 20.753], [9.436, 1.503, 18.918], [3.888, 9.826, 14.399], [0.303, 3.458, 16.584], [6.805, 2.876, 22.359], [8.184, 6.264, 15.865], [6.974, 6.302, 19.326], [10.296, 8.307, 16.79], [9.509, 1.494, 14.351], [6.904, 5.056, 13.06], [3.438, 2.165, 14.122], [4.197, 5.023, 12.437], [1.723, 9.902, 14.474], [0.812, 1.406, 14.163], [7.596, 7.727, 16.767], [9.546, 6.539, 14.681], [9.255, 10.422, 15.067], [6.694, 9.891, 19.212], [0.643, 7.128, 15.754], [4.002, 10.354, 12.639], [1.353, 3.857, 14.631], [2.161, 10.112, 12.508], [3.06, 7.09, 17.902]]}, "structure_after_r2SCAN": {"cell_angstrom": [10.5, 10.5, 29.0], "elements": "Si Si O O Si O Si O Si Si O O O O O O Si O O Si O O Si O O O O O Si O O O O Si O O Si Si O O Si O Si Si O O Si Si O O O O O O Si O O O O O O O Si O O Si O Si Si O O Si O O O O O O Hf O Hf O O O Hf O O O O O O O Hf O O Hf O O O Hf O Hf Hf Hf Hf O Hf O Hf Hf O Hf O O O O O Hf O O Hf Hf O O Hf Hf O O O O O O O O O Hf Hf O O O Hf O Hf Hf Al O O Al Mg O Mg Mg O O O O O Al Al O O Mg", "tags": "010100001110000111011110010011111110011000011100010101100011100111101110222111122111211111221222111121221221211221212112212121111211122211211112111111111111111111", "positions_angstrom": [[4.026, 0.804, 6.371], [8.714, 4.768, 10.627], [7.85, 9.579, 5.525], [8.013, 6.142, 10.027], [6.425, 9.243, 6.283], [7.815, 1.216, 8.739], [9.622, 6.257, 6.2], [5.628, 2.714, 9.018], [4.916, 7.537, 11.358], [2.887, 2.392, 10.898], [0.83, 6.08, 12.314], [0.784, 2.546, 5.68], [5.471, 4.987, 5.731], [0.204, 5.222, 5.5], [9.85, 6.064, 7.819], [5.674, 7.575, 9.89], [7.019, 2.222, 9.711], [1.846, 10.013, 9.798], [6.724, 6.075, 7.792], [6.558, 6.313, 9.376], [10.166, 4.571, 9.922], [3.649, 3.811, 10.522], [1.916, 2.664, 13.667], [9.876, 7.841, 5.853], [8.093, 5.905, 5.691], [4.67, 9.034, 11.759], [2.8, 4.302, 5.619], [1.184, 4.244, 7.693], [10.333, 7.117, 13.162], [6.734, 1.337, 11.01], [1.573, 6.132, 9.551], [2.174, 2.01, 9.5], [8.228, 1.842, 13.168], [4.719, 3.999, 9.288], [5.625, 5.114, 9.963], [3.598, 0.368, 7.904], [8.024, 10.09, 8.648], [1.75, 6.692, 11.069], [5.681, 6.507, 12.326], [4.524, 2.376, 6.215], [1.084, 0.961, 5.983], [5.212, 10.276, 5.899], [9.383, 9.387, 6.095], [8.839, 9.283, 11.567], [8.647, 4.863, 12.2], [5.66, 0.975, 13.286], [1.238, 4.073, 6.081], [2.177, 0.593, 8.693], [4.113, 4.438, 7.872], [8.386, 5.127, 17.073], [6.049, 7.687, 5.884], [3.375, 6.683, 11.34], [2.629, 0.649, 5.502], [8.272, 9.319, 10.054], [7.122, 0.914, 12.494], [6.734, 9.429, 7.885], [9.28, 9.691, 7.7], [1.032, 0.646, 7.571], [7.895, 3.5, 10.026], [1.858, 2.897, 12.065], [1.125, 8.148, 11.12], [10.432, 10.447, 5.402], [4.257, 4.004, 6.314], [7.668, 9.888, 12.508], [0.826, 8.105, 14.042], [1.227, 9.725, 11.253], [10.196, 10.215, 11.558], [0.467, 5.274, 8.713], [5.097, 2.49, 13.79], [9.21, 7.851, 12.247], [3.88, 1.285, 11.425], [6.55, 6.152, 6.198], [5.534, 9.957, 22.625], [8.0, 8.538, 21.282], [2.985, 10.081, 22.738], [2.426, 10.318, 16.378], [9.97, 3.584, 18.385], [0.131, 1.538, 20.606], [2.36, 1.297, 17.746], [10.508, 10.109, 22.781], [9.836, 1.534, 22.428], [2.371, 3.106, 16.676], [0.268, 8.49, 20.771], [5.568, 3.613, 12.761], [9.603, 4.872, 22.296], [8.079, 1.475, 17.043], [2.468, 7.099, 15.904], [9.329, 10.036, 18.407], [4.416, 0.953, 17.565], [0.16, 4.973, 20.606], [3.096, 6.738, 22.666], [8.024, 4.686, 21.112], [6.383, 1.294, 18.116], [0.6, 3.197, 22.575], [8.469, 6.564, 22.756], [6.756, 10.142, 21.055], [6.02, 3.355, 17.824], [2.955, 2.983, 19.154], [5.542, 8.259, 20.452], [2.841, 5.072, 15.695], [5.564, 1.482, 20.82], [6.385, 8.154, 18.306], [4.239, 8.42, 22.177], [1.929, 3.193, 21.049], [4.411, 9.897, 16.151], [2.752, 8.448, 20.762], [1.641, 10.144, 21.132], [9.244, 2.994, 15.31], [4.291, 1.234, 22.429], [0.304, 8.506, 18.591], [1.704, 7.09, 18.982], [9.661, 8.213, 22.333], [0.409, 6.624, 22.637], [7.736, 2.125, 19.463], [2.83, 4.986, 20.822], [9.521, 7.022, 19.046], [5.817, 1.924, 23.437], [4.518, 4.155, 18.881], [1.553, 10.229, 19.068], [8.687, 3.144, 23.137], [6.965, 6.512, 21.239], [8.555, 9.788, 16.498], [8.075, 1.054, 21.707], [3.851, 5.096, 14.161], [4.359, 5.121, 22.331], [8.928, 5.233, 19.025], [6.455, 10.098, 16.577], [4.635, 8.294, 17.461], [3.952, 5.4, 17.543], [3.516, 3.198, 22.5], [0.696, 5.484, 16.45], [0.406, 1.571, 17.273], [7.148, 5.196, 14.934], [5.588, 6.95, 22.613], [2.769, 1.33, 20.908], [1.723, 6.648, 21.068], [7.388, 3.543, 16.044], [5.85, 2.631, 15.224], [6.048, 4.477, 23.117], [5.386, 4.938, 20.595], [9.495, 1.593, 18.764], [3.905, 9.86, 14.294], [0.375, 3.523, 16.43], [6.877, 2.991, 22.198], [8.223, 6.336, 15.746], [7.036, 6.417, 19.169], [10.368, 8.372, 16.652], [9.553, 1.559, 14.244], [6.927, 5.124, 12.972], [3.476, 2.234, 14.024], [4.266, 5.05, 12.274], [1.733, 9.93, 14.418], [0.856, 1.495, 14.124], [7.66, 7.806, 16.628], [9.597, 6.559, 14.596], [9.349, 10.47, 14.935], [6.726, 9.996, 19.062], [0.689, 7.153, 15.636], [4.0, 10.401, 12.553], [1.406, 3.952, 14.511], [2.155, 10.186, 12.47], [3.119, 7.153, 17.724]]}, "run_times": ["melt and quench of 2 cells with the learned potential PET-MAD, 64 runs (162 atoms): 2,383 to 5,736 s each on 4 vCPUs (AMD EPYC, Intel Xeon).", "r²SCAN relaxation, 128 runs (162 atoms): 90 to 1,083 s each on 16 vCPUs (AMD EPYC, Intel Xeon).", "HSE06 single point, 4 runs (162 atoms): 473 to 665 s each on 16 vCPUs (AMD EPYC, Intel Xeon)."]}